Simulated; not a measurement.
{"title": "A matched pair for the selective deposition of HfO₂: HfCl₄, with SiMe₃(NMe₂) as the inhibitor, on Cu(111) and on SnO₂", "precursor": "HfCl₄ [hafnium tetrachloride]", "inhibitor": "SiMe₃(NMe₂) [(dimethylamino)trimethylsilane]", "series": ["Selective deposition: HfCl₄ [hafnium tetrachloride], after SiMe₃(NMe₂) [(dimethylamino)trimethylsilane], on two surfaces. The first is bare Cu(111), and the second is each member in turn"], "method": "Plane-wave PAW DFT, on periodic slabs. Learned potentials quenched any glass and proposed the poses and paths, and r²SCAN+rVV10 refined the lowest, so it gives the structures, bond lengths and charges. The other functionals' energies are single points on those structures, with hybrids only where the slab has a gap. A lower pose or path may exist, and only a few sorts of first reaction were searched. On a layer those were up to three sorts at what is left of the surface, and one attack on the inhibitor.", "known_errors": "Such calculations failed our test of whether they predict a measured selectivity. A kinetic rule, which we fixed beforehand, turned their energies into a call of growth on one surface, on the other, or with no selectivity. It was right for 22 of 50 published cases (44%), where always saying “no selectivity” is right for 25. Of the 25 selective cases it got 6 and had 3 backwards, and it called 9 of the other 25 selective. Where all the functionals agreed it was right for 19 of 38. On 24 further cases it got 11, as does that same guess. This tests the slabs, the energies and that rule together, and says nothing of any one energy's accuracy. The simpler comparisons of rates that are given here weren't tested themselves, and neither they nor the methods' agreement should be read as a forecast of whether or where a film grows. Each surface is one small, ideal patch, which is taken to stay as it is. A rate is that of the most reactive site that was found, however scarce, so a face with few such sites can seem as reactive as one with many. Steps, grain boundaries, dirt, later reactions, the precursor's decomposition in the gas and the growth of nuclei are left out, so a ratio of first steps' rates isn't a film's selectivity. This method's transition states missed our check against measurements: r²SCAN+rVV10 put 18 of 19, mostly of small molecules on silicon and metals, lower against the gas than experiments do, and was off by 0.38 eV on average (76% of their mean size, or 3.7 decades in a rate at 250 °C), and rev-vdW-DF2 by 0.30 eV (59%). A second check judged r²SCAN+rVV10's mean errors by pass marks that we fixed beforehand. Its measurements are mostly of small molecules, and its desorptions mostly of weakly bound ones, near 200 K. The 55 free-energy barriers to desorption from metals were 22% off, mostly too high, which passes, but is no better than guessing one value for all (rev-vdW-DF2 was 30% off, mostly too low, and misses). Without Au and Ag r²SCAN+rVV10's error is 32%, which would miss. The 31 on bare oxides and graphite were 18% off, which passes (rev-vdW-DF2 was 29% off, and misses). The 20 prefactors of desorption were 1.5 decades off, mostly too high, which only just passes, but is no better than guessing one value for all. The 16 free-energy barriers to a first reaction on metals were 26% off, mostly too low, which misses (rev-vdW-DF2 was 26% off, mostly too low, and misses). The 14 free-energy barriers to a layer's decomposition on metals were 51% off, mostly too high, which misses, and is no better than guessing one value for all (rev-vdW-DF2 was 50% off, and misses). The worst was four times too high, in a perfect layer that left its fragments no free site, and 3 more layers gave no value. The 10 chances that a precursor reacts at a collision were 4.2 decades off, too high in 8, which misses, and is no better than guessing one value for all (rev-vdW-DF2 was 4.0 decades off, too high in 8, and misses). About half of those references are our estimates from the dose that saturates a face, whereas the calculation is for its best site. The 12 chances that H₂ or CH₄ reacts at a collision with a metal were 1.6 decades off, too high in 12, which passes (rev-vdW-DF2 was 1.0 decades off, too high in 10, and passes). The 43 full layers' densities were 27% off, which misses. On metals the outcome was right for 42 of 43 molecules that react on heating, and 18 of 27 that leave whole, which misses. Another 5 of its slowest cases hadn't ended. No rate was checked for a precursor of Mo, Ru or Hf, on a native oxide, or for any precursor on a layer.", "definitions": "Energies are electronic ones, in eV, with no zero-point term. A binding energy, a top and a reaction energy count from the surface and the molecule apart, and are negative where they lie lower. A reaction's top is its highest saddle, or what stands in for one, and its products may lie higher still. Its barrier is that top above the whole molecule's bound state, as it's given. No barrier was searched between that state and the gas or a path's start, so the desorption barrier is taken as the binding's size. A reaction's values are those of the site where its path was followed, and its product may lie lower at another. A table of the fastest reaction's rates takes each method's own fastest at each temperature. But on a layer each reaction's way in from the gas was followed too, and gives the top where it's the harder step. A layer's loss counts from the intact layer, with any co-reactant apart. It's that of one of the better-held molecules, so a weaker one may go sooner, and the last ones later. A method that has no value for it is given r²SCAN+rVV10's in the fates. Those and the uptakes are a freshly dosed layer's, before any co-reactant. A star marks what is bound to the surface, and ·H a molecule or ligand that has taken up a hydrogen.", "rates": {"about": "Rates are by transition-state theory, from each named method's energies on r²SCAN+rVV10's structures, with a value for each temperature. The spread is the range of the methods' logarithms. rev-vdW-DF2 and optB88-vdW are close kin, so their agreement shows little. Gases are ideal, with their translation, rigid rotation, symmetry number and spin. Calculated vibrations are r²SCAN+rVV10's harmonic ones, of the whole molecule and of the surface's light atoms that it engages. A small imaginary one counts as real, and any under 50 cm⁻¹ is raised to that. Vibrations from the clean face are r²SCAN+rVV10's harmonic ones for the same sort of state without the inhibitor, so they leave out any entropy that crowding takes. Estimated vibrations come from a rule of ours, which turns a gas's rigid motions into soft vibrations and is fitted to calculated ones, so their prefactors are only typical ones. On 919 calculated states, most of them outside that fit, it misses the free energy's thermal part by 12% on average (about 13-fold in a rate at 280 °C), and by far more with bulky ligands, so it's shifted to match a like calculated state where there is one. Every site is taken to cover 0.2 nm², to match the calculated one, to ignore its neighbours and to trap each molecule that strikes it while it's empty. Desorption follows from that by detailed balance. “At once” marks a constant over kT/h, about 10¹³ s⁻¹, where this theory fails and no spread is given. A reaction's rate is how fast an unreacted site is converted for good, if that were its only reaction. A product can fall back until its by-product leaves, or until a further step uses it up, which is assumed to take a second. Only the time that a site spends unreacted is counted, so a rate can exceed that step's. A reaction with no barrier, whose product lies below the bound molecule, is taken straight from the gas, with no wait as that molecule, so its rate is an upper limit. A layer's group that leaves as a molecule counts as lost only once it's in the gas. An H atom that splits off an arriving molecule on a metal is assumed not to return. The rate includes the wait for a molecule, so it can't exceed the collisions, and methods that all reach that limit may still differ on the barrier. Tunnelling, other conformers and a weakly bound molecule's free gliding are left out, so the spread isn't the whole error. These are single steps on an ideal face, and not rates of growth.", "celsius": [150, 250, 350], "pressures_Pa": {"precursor": 10, "inhibitor": 100}}, "surfaces": {"Cu(111)": {"is": "bare Cu(111)", "work_function_eV": {"r²SCAN+rVV10": 4.93}}, "SnO₂": {"is": "hydroxylated rutile SnO₂(110), with 4.7 terminal OH and 4.7 bridging OH per nm²", "note": "Binding on this face changes with the number of layers. On the bare slab, split water is bound about 0.1 eV (6%) more weakly than with five or six.", "slab's_band_edges_from_the_vacuum_eV": {"r²SCAN+rVV10": {"highest_filled": -7.49, "lowest_empty": -5.2}, "HSE06-D3(BJ)": {"highest_filled": -8.39, "lowest_empty": -5.0}}}}, "precursor_on_the_clean_surfaces": {"Cu(111)": {"cell": "0.88 nm², 64 atoms before the gas, 4×4 k-points and 510 eV", "whole_molecule": {"held_by": "4 bonds between its Hf and the face's Cu and 3 bonds between its Cl and the face's Cu", "shortest_distances_Å": {"its Hf to the face's Cu": 2.51, "its Cl to the face's Cu": 2.43}, "its_most_stretched_bond": "Hf–Cl, by 8%", "bader_charge_of_the_bound_molecule_e": -0.3, "binding_energy_eV": {"r²SCAN+rVV10": -1.24, "rev-vdW-DF2": -0.72, "optB88-vdW": -0.78, "spread": "0.52 eV (42%)"}, "vibrations": "calculated", "desorption": {"log10_prefactor_per_second_at_250_C": 16.5, "log10_rate_constant_per_second": {"r²SCAN+rVV10": [3.0, 5.6, 7.4], "rev-vdW-DF2": [9.2, 10.6, 11.6], "optB88-vdW": [8.5, 10.1, 11.1], "spread": [6.2, 5.0, 4.2]}}}, "fastest_reaction_by_r²SCAN+rVV10_at_250_C": {"equation": "HfCl₄ → HfCl₃* + Cl*", "doubts": ["Some of these results are doubtful; see the notes after them."], "sort": "scission of its Hf–Cl bond", "lengths_at_its_top_Å": {"Hf–Cl, parting": 2.95}, "bader_charge_of_the_gas's_atoms_at_its_end_e": -0.21, "reaction_energy_eV": {"r²SCAN+rVV10": -1.19, "rev-vdW-DF2": -0.71, "optB88-vdW": -0.77, "spread": "0.48 eV (40%)"}, "vibrations": "calculated", "log10_prefactor_per_second_at_250_C": 12.8, "notes_on_the_results": {"doubts": ["By r²SCAN+rVV10 at 250 °C its product mostly falls back, so its rate rests on the assumed further step, and would be higher if that is quicker, as when its parts move apart on the metal or one of them desorbs."]}}}, "SnO₂": {"whole_molecule": {"held_by": "2 bonds between its Hf and the face's O and 3 hydrogen bonds between its Cl and the face's H", "shortest_distances_Å": {"its Hf to the face's O": 2.2, "its Cl to the face's H": 2.04}, "its_most_stretched_bond": "Hf–Cl, by 9%", "bader_charge_of_the_bound_molecule_e": -0.05, "binding_energy_eV": {"r²SCAN+rVV10": -1.91, "rev-vdW-DF2": -1.42, "optB88-vdW": -1.66, "HSE06-D3(BJ)": -2.13, "ωB97M-V": -2.15, "spread": "0.73 eV (38%)"}, "vibrations": "calculated", "desorption": {"log10_prefactor_per_second_at_250_C": 16.8, "log10_rate_constant_per_second": {"r²SCAN+rVV10": [-4.9, -0.7, 2.0], "rev-vdW-DF2": [0.9, 3.9, 6.0], "optB88-vdW": [-2.0, 1.6, 4.0], "HSE06-D3(BJ)": [-7.5, -2.9, 0.3], "ωB97M-V": [-7.8, -3.1, 0.1], "spread": [8.7, 7.0, 5.9]}}}, "fastest_reaction_by_r²SCAN+rVV10_at_250_C": {"equation": "O–H* + HfCl₄ → O–HfCl₃* + HCl", "sort": "exchange of its Cl with the face's O–H", "lengths_at_its_top_Å": {"O–H, parting": 1.08, "H–Cl, forming": 1.7, "Hf–O, forming": 2.04}, "reaction_energy_with_the_by_product_in_the_gas_eV": {"r²SCAN+rVV10": -0.77, "rev-vdW-DF2": -0.49, "optB88-vdW": -0.65, "HSE06-D3(BJ)": -1.0, "spread": "0.51 eV (66%)"}, "desorption_barrier_of_the_by_product_eV": {"r²SCAN+rVV10": 0.42, "rev-vdW-DF2": 0.37, "optB88-vdW": 0.43, "HSE06-D3(BJ)": 0.41, "spread": "0.06 eV (14%)"}, "vibrations": "calculated", "log10_prefactor_per_second_at_250_C": 11.9}}}, "inhibitor_on_the_clean_surfaces": {"Cu(111)": {"cell": "0.88 nm², 64 atoms before the gas, 4×4 k-points and 510 eV", "whole_molecule": {"held_by": "no bond or hydrogen bond, going by distances", "shortest_distances_Å": {"its N to the face's Cu": 2.36}, "its_most_stretched_bond": "Si–N, by 4%", "bader_charge_of_the_bound_molecule_e": 0.0, "binding_energy_eV": {"r²SCAN+rVV10": -0.93, "rev-vdW-DF2": -0.66, "optB88-vdW": -0.81, "spread": "0.27 eV (29%)"}, "vibrations": "calculated", "desorption": {"log10_prefactor_per_second_at_250_C": 18.0, "log10_rate_constant_per_second": {"r²SCAN+rVV10": [7.8, 9.7, 11.0], "rev-vdW-DF2": [11.0, 12.4, "at once"], "optB88-vdW": [9.2, 10.9, 12.0], "spread": [3.2, 2.7, null]}}}, "fastest_reaction_by_r²SCAN+rVV10_at_250_C": {"equation": "SiMe₃(NMe₂) → C₅H₁₄NSi* + H*, by C–H scission", "doubts": ["Some of these results are doubtful; see the notes after them."], "sort": "scission of one of its C–H bonds", "lengths_at_its_top_Å": {"C–H, parting": 2.1}, "bader_charge_of_the_gas's_atoms_at_its_end_e": -0.26, "reaction_energy_eV": {"r²SCAN+rVV10": -0.37, "rev-vdW-DF2": -0.09, "optB88-vdW": -0.17, "spread": "0.28 eV (76%)"}, "vibrations": "calculated", "log10_prefactor_per_second_at_250_C": 13.2, "notes_on_the_results": {"doubts": ["By r²SCAN+rVV10 at 250 °C its H could return within a second, so its rate holds only if that H is carried off."]}}, "other_reactions": [{"equation": "SiMe₃(NMe₂) → SiMe₃* + NMe₂*", "r²SCAN+rVV10": {"reaction_energy_eV": -0.45}}]}, "SnO₂": {"whole_molecule": {"held_by": "1 hydrogen bond between its N and the face's H", "shortest_distances_Å": {"its N to the face's H": 1.76}, "bader_charge_of_the_bound_molecule_e": 0.07, "binding_energy_eV": {"r²SCAN+rVV10": -0.79, "rev-vdW-DF2": -0.72, "optB88-vdW": -0.92, "HSE06-D3(BJ)": -0.82, "spread": "0.20 eV (25%)"}, "vibrations": "calculated", "desorption": {"log10_prefactor_per_second_at_250_C": 17.7, "log10_rate_constant_per_second": {"r²SCAN+rVV10": [9.5, 11.1, 12.2], "rev-vdW-DF2": [10.4, 11.8, 12.7], "optB88-vdW": [8.0, 9.8, 11.1], "HSE06-D3(BJ)": [9.1, 10.8, 11.9], "spread": [2.0, 1.6]}}}, "fastest_reaction_by_r²SCAN+rVV10_at_250_C": {"equation": "O–H* + SiMe₃(NMe₂) → O–SiMe₃* + HNMe₂", "doubts": ["Some of these results are doubtful; see the notes after them."], "sort": "exchange of its NMe₂ with the face's O–H", "lengths_at_its_top_Å": {"O–H, parting": 1.86, "H–N, forming": 1.02, "Si–O, forming": 1.82}, "reaction_energy_with_the_by_product_in_the_gas_eV": {"r²SCAN+rVV10": -0.8, "rev-vdW-DF2": -0.69, "optB88-vdW": -0.83, "HSE06-D3(BJ)": -0.89, "spread": "0.20 eV (25%)"}, "desorption_barrier_of_the_by_product_eV": {"r²SCAN+rVV10": 0.41, "rev-vdW-DF2": 0.38, "optB88-vdW": 0.52, "HSE06-D3(BJ)": 0.4, "spread": "0.14 eV (34%)"}, "vibrations": "calculated", "log10_prefactor_per_second_at_250_C": 11.3, "notes_on_the_results": {"doubts": ["Another proposed path, which might be lower, came to nothing in DFT."]}}, "other_reactions": [{"equation": "SiMe₃(NMe₂) → SiC₅H₁₅N(H)*, with what it took from the face in brackets", "r²SCAN+rVV10": {"reaction_energy_eV": -1.0}, "notes_on_the_results": {"doubts": ["No barrier was found.", "At 250 °C its product mostly falls back."]}}]}}, "inhibitor_layers": {"Cu(111)": {"form": "a layer of SiC₅H₁₄N from SiMe₃(NMe₂), held by C–Cu bonds (SiMe₃(NMe₂) → SiC₅H₁₄N* + ½ H₂)", "height_Å": 6.2, "bonds_to_the_face": {"C–Cu": {"for_each_molecule": 1.5, "mean_Å": 2.17}, "N–Cu": {"for_each_molecule": 0.2, "mean_Å": 2.19}}, "share_of_the_face_hidden_from_above": 0.98, "widest_opening_from_above_Å": 0.5, "widest_opening_with_one_missing_Å": 5.2, "energy_of_adding_the_first_eV": {"r²SCAN+rVV10": -0.1, "rev-vdW-DF2": 0.21, "optB88-vdW": 0.15, "spread": "0.31 eV (310%)"}, "notes_on_the_results": {"doubts": ["By r²SCAN+rVV10 this form wouldn't be taken up in 100 s at 100 Pa and then stay for a second, between 100 and 300 °C, so the layer may not form.", "At 200 °C, with the inhibitor at 100 Pa and what it gives off at 0.1 Pa, this layer's free energy is about 2.2 eV a cell above that of the clean face, by r²SCAN+rVV10 and a lone molecule's thermal terms. So it would fill only with more of the inhibitor, or less of that gas."]}}, "SnO₂": {"form": "a layer of SiC₃H₉ from SiMe₃(NMe₂), held by Si–O bonds, in place of some of the face's H (SiMe₃(NMe₂) + H* → SiC₃H₉* + C₂H₇N)", "molecules_in_the_cell": 3, "molecules_per_nm2": 2.3, "height_Å": 3.5, "bonds_to_the_face": {"Si–O": {"for_each_molecule": 1.0, "mean_Å": 1.66}}, "share_of_the_face_hidden_from_above": 0.76, "widest_opening_from_above_Å": 1.6, "widest_opening_with_one_missing_Å": 6.4, "face's_protons_left_in_the_cell": {"O–H": 9}, "energy_of_adding_the_first_eV": {"r²SCAN+rVV10": -0.8, "rev-vdW-DF2": -0.68, "optB88-vdW": -0.83, "HSE06-D3(BJ)": -0.89, "ωB97M-V": -0.83, "spread": "0.21 eV (26%)"}, "loss_by_heat": {"equation": "C₃H₉OSi* + H* → C₃H₁₀OSi", "reaction_energy_with_the_by_product_in_the_gas_eV": {"r²SCAN+rVV10": 2.5, "rev-vdW-DF2": 2.2, "optB88-vdW": 2.47, "HSE06-D3(BJ)": 2.55, "ωB97M-V": 2.59, "spread": "0.39 eV (16%)"}, "vibrations": "calculated", "log10_rate_per_molecule_per_second": {"r²SCAN+rVV10": [-9.8, -4.3, -0.6], "rev-vdW-DF2": [-6.3, -1.5, 1.8], "optB88-vdW": [-9.4, -4.0, -0.4], "HSE06-D3(BJ)": [-10.4, -4.8, -1.0], "ωB97M-V": [-10.9, -5.2, -1.4], "spread": [4.6, 3.7, 3.2]}, "notes_on_the_results": {"doubts": ["Its energy rises all the way to its products, with no transition state."]}}, "notes_on_the_results": {"doubts": ["By r²SCAN+rVV10 this form wouldn't be taken up in 100 s at 100 Pa and then stay for a second, between 100 and 300 °C, so the layer may not form."]}}}, "precursor_on_a_full_layer": {"Cu(111)": "It wasn't calculated, since this layer isn't shown to stay at any of these temperatures, by any of the methods.", "SnO₂": {"note": "These take the layer as given, though r²SCAN+rVV10 doesn't show it to stay at 150 or 250 or 350 °C.", "whole_molecule": {"held_by": "no bond or hydrogen bond, going by distances", "shortest_distances_Å": {"its Hf to an inhibitor's H": 3.25}, "height_of_its_Hf_above_the_undisturbed_layer's_highest_heavy_atom_Å": 3.4, "bader_charge_of_the_bound_molecule_e": 0.0, "binding_energy_eV": {"r²SCAN+rVV10": -0.31, "optB88-vdW": -0.39, "HSE06-D3(BJ)": -0.42}, "vibrations": "estimated", "desorption": {"log10_rate_constant_per_second": {"r²SCAN+rVV10": ["at once", "at once", "at once"], "rev-vdW-DF2": ["at once", "at once", "at once"], "optB88-vdW": ["at once", "at once", "at once"], "HSE06-D3(BJ)": [12.8, "at once", "at once"]}}}}}, "precursor_on_a_layer_with_one_molecule_missing": {"Cu(111)": "It wasn't calculated, since this layer isn't shown to stay at any of these temperatures, by any of the methods.", "SnO₂": {"note": "These take the layer as given, though r²SCAN+rVV10 doesn't show it to stay at 150 or 250 or 350 °C.", "whole_molecule": {"held_by": "bonding of its Hf to the face's O and hydrogen bonding of its Cl to the face's H", "shortest_distances_Å": {"its Cl to the face's H": 2.01, "its Hf to the face's O": 2.17}, "height_of_its_Hf_above_the_undisturbed_layer's_highest_heavy_atom_Å": -0.7, "bader_charge_of_the_bound_molecule_e": -0.06, "binding_energy_eV": {"r²SCAN+rVV10": -1.86, "rev-vdW-DF2": -1.37, "optB88-vdW": -1.69, "HSE06-D3(BJ)": -2.07, "spread": "0.70 eV (38%)"}, "vibrations": "estimated", "desorption": {"log10_prefactor_per_second_at_250_C": 18.0, "log10_rate_constant_per_second": {"r²SCAN+rVV10": [-4.6, -0.3, 2.7], "rev-vdW-DF2": [1.2, 4.4, 6.6], "optB88-vdW": [-2.5, 1.4, 4.1], "HSE06-D3(BJ)": [-7.1, -2.3, 1.0], "spread": [8.3, 6.7, 5.6]}}}, "fastest_reaction_by_r²SCAN+rVV10_at_250_C": {"equation": "O–H* + HfCl₄ → O–HfCl₃* + HCl", "doubts": ["Some of these results are doubtful; see the notes after them."], "sort": "exchange of its Cl with the face's O–H", "lengths_at_its_top_Å": {"O–H, parting": 1.07, "H–Cl, forming": 1.71, "Hf–O, forming": 2.02}, "reaction_energy_with_the_by_product_in_the_gas_eV": {"r²SCAN+rVV10": -0.93, "rev-vdW-DF2": -0.66, "optB88-vdW": -0.9, "HSE06-D3(BJ)": -1.17, "spread": "0.51 eV (55%)"}, "desorption_barrier_of_the_by_product_eV": {"rev-vdW-DF2": 0.12, "optB88-vdW": 0.19, "HSE06-D3(BJ)": 0.23}, "vibrations": "calculated and from the clean face and estimated", "log10_prefactor_per_second_at_250_C": 13.1, "notes_on_the_results": {"doubts": ["Its saddle wasn't followed down to the reactants and the products."]}}}}, "comparison": {"about": "These are calculated steps on ideal slabs, and no forecast of whether or where a film grows, even where the methods agree. A rule that we built on such steps called 22 of 50 published cases of selective deposition rightly (44%), where always saying “no selectivity” gets 25. What follows comes from the same states as the rates above. The precursor's uptake is how often an empty site gains it for at least a second. Where the bound molecule stays that long, every collision is assumed to count, less any that a calculated saddle before that state turns back. Otherwise it's the collisions times the chance of its likeliest reaction that leaves its central atom there. It has a range where a product can fall back or carry that atom off, or where the whole molecule, if it ignored its neighbours, would fill most sites but leaves within a second, as the further step that uses that state up takes a second or no time. Where r²SCAN+rVV10 has a by-product leave within that second, its calculated exit is the further step, and gives no range. By our own criterion the inhibitor stays where a lone molecule takes the layer's form within 100 s at 100 Pa, and then can't return to the gas within a second. A form that loses an H to a metal, or an acidic one to a bare metallic nitride's N or a metal's adsorbed O (whose hop to the metal is assumed), stays instead unless it's over 0.2 eV uphill in free energy, with that H adsorbed or gone as H₂ at 0.1 Pa, and always where we lack the H's energy. The layer is then taken to be complete, unless heat removes one of its molecules, or takes one over the top of a scission on a metal (other than a β hydrogen's), within a second, which may only thin it, and the precursor then has no rate. Nor has it where a form that wouldn't last crosses such a top, or loses one of two fragments other than H, sooner than it returns to the gas. Otherwise, where no form stays the surface is taken to be clean, though a few molecules may still break there, and where only another form does, whose layer wasn't calculated, the precursor has no rate. A layer is full by our own cut-off on what a further molecule gains, and a missing molecule's site is as it was before the inhibitor came. Further bonds, cross-links and reactions of a molecule's leftover ligands are left out, and only a few sorts of loss were searched. A form that has given off a by-product is assumed not to return, though on a hydroxylated oxide it might, by taking a neighbouring OH's proton.", "the_inhibitor's_fate": {"Cu(111)": {"r²SCAN+rVV10": ["doesn't stay", "doesn't stay", "doesn't stay"], "rev-vdW-DF2": ["doesn't stay", "doesn't stay", "doesn't stay"], "optB88-vdW": ["doesn't stay", "doesn't stay", "doesn't stay"]}, "SnO₂": {"r²SCAN+rVV10": ["reacts too slowly to stay", "reacts too slowly to stay", "reacts too slowly to stay"], "rev-vdW-DF2": ["reacts too slowly to stay", "reacts too slowly to stay", "reacts too slowly to stay"], "optB88-vdW": ["stays", "stays", "stays"], "HSE06-D3(BJ)": ["reacts too slowly to stay", "stays", "stays"]}}, "log10_of_the_precursor's_uptake_on_Cu(111)_over_that_on_SnO₂": {"without the inhibitor": {"r²SCAN+rVV10": ["-3.0 to 0.0", "-5.5 to 0.0", "-7.2 to 0.0"], "rev-vdW-DF2": ["-8.8 to 0.0", "-10.2 to 0.0", "-11.0 to 0.0"], "optB88-vdW": ["-8.1 to 0.0", "-9.6 to 0.0", "-10.6 to 0.0"], "spread": [5.8, 4.7, 3.8]}}, "at_250_C": {"the inhibitor": "By r²SCAN+rVV10, on Cu(111) the inhibitor doesn't stay, and on SnO₂ it reacts too slowly to stay. On SnO₂ the inhibitor would react in about 10^2.2 s, so a longer dose or a slightly lower barrier would leave some of it. By optB88-vdW and HSE06-D3(BJ), on SnO₂ it stays.", "without the inhibitor": "By r²SCAN+rVV10, on Cu(111) the precursor is taken up by reacting (HfCl₄ → HfCl₃* + Cl*), at about 10^-1 s⁻¹, or at about 10^4 s⁻¹ if that product, which can fall back, is used up at once. On SnO₂ the precursor binds by 1.9 eV and stays, and is assumed to be taken up at every collision, which is an upper limit, as any barrier on its way in is left out. Its calculated uptake is left undecided between the two by all 3 methods."}}, "run_times": {"about": "Measured hours of all the calculations that this pair draws on, most of which other records share. A card is a GPU.", "programs": ["dft", "dft", "PET-MAD-S 1.6.0", "simple-dftd3 1.7"], "r²SCAN+rVV10": {"core_hours": 860.96}, "rev-vdW-DF2": {"core_hours": 69.18}, "optB88-vdW": {"core_hours": 69.0}, "HSE06-D3(BJ)": {"core_hours": 145.34, "card_hours": 0.01}, "ωB97M-V": {"core_hours": 87.69, "card_hours": 0.01}, "searches, and other runs": {"core_hours": 463.91, "card_hours": 0.18}}}